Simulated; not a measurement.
{"formula": "SiC", "crystal": "4H-SiC", "space_group": "P6_3mc", "property": "how much a point defect lowers the lattice thermal conductivity", "of": {"defect": "Na on Si's site", "site": "2a (0, 0, 0)", "charge": -3, "unpaired_electrons": 0, "guest's_distance_from_that_site_in_r²SCAN_Å": 0.01, "masses_amu": {"Na": 23.0, "Si": 28.1}, "1e20_per_cm3_as_percent_of_the_atoms": 0.1}, "series": ["Defects on Si's site in 4H-SiC, at a charge of −3, as scatterers of heat", "Na on Si's site in 4H-SiC, at each charge, as a scatterer of heat", "Na on Si's site in different crystals, at a charge of −3, as a scatterer of heat"], "method": {"programs": "VASP 6.6.1 for the forces, phono3py 4.13 for three-phonon scattering and the Boltzmann equation, FourPhonon 1.3 for four-phonon scattering, and our own scripts for the sum over the three lowest branches, isotope scattering (by Tamura's formula), relaxations, force constants and T-matrix", "steps": ["The defect's spin and starting structure were taken from a separate search of ours in VASP, among several structures. By that search's energies in r²SCAN, set against HSE06's band edges, this is its stable charge for Fermi levels from 2.33 to 3.14 eV above the valence-band top, in a gap of 3.14 eV.", "It was relaxed in r²SCAN in supercells of 72 and 256 sites, and from r²SCAN's structure in HSE06 and in PBEsol in 72, each at that method's own lattice constants, in a uniform background charge. Since one k-point can distort a defect in the small supercell, r²SCAN relaxed it there with 3 symmetric ones, and the force that one alone then leaves was taken out of the other two methods' relaxations. Its distances and stretching constants are given for the large supercell in r²SCAN, and for the small one in the other two.", "In each of those, force constants were calculated for the guest and its first neighbours, and for any far-moved or spin-bearing atoms and their neighbours, by moves of ±0.02 Å, with symmetry used for equivalent atoms. In r²SCAN's small supercell that was done for the nearest 18 atoms, out to about the second neighbours, and every method takes the outer ones' part from there. HSE06 and PBEsol take the change from the small supercell to the large one from r²SCAN. Further out, to about 8 Å, the change in the force constants comes from the defect's strain and the pure crystal's third-order constants.", "Each phonon's rate of scattering is the T-matrix's, which holds to all orders for one defect in an endless crystal (after Mingo and others, 2010). It's averaged over the defect's orientations, multiplied by the concentration, and added to the phonon's other rates. A rate that is given for a frequency is a weighted mean over the phonons within about 12% of it, each scaled to it as the fourth power (or within about 20% and as the square, for the pure crystal's). So near a sharp resonance it can be far from the rate at that very frequency. Mass and bonds interfere, so their separate parts don't add up to the whole. A resonance here is a frequency at which one scattering channel's phase shift rises through an odd multiple of π/2, where that channel scatters as strongly as it can. It may be sharp or very broad, and is counted only if the shift goes on by at least 0.1π before it falls back. The shifts are found with the crystal's spectrum smoothed over about 0.2% of its highest frequency, so a resonance that needs a sharper feature of that spectrum, such as a flat band's edge, isn't counted. In 200 tests on coarser grids of frequencies and wavevectors, 96% gave the same result within 3%. In the others the lowest resonance moved by up to 60%, or was found on only one grid.", "The pure crystal was relaxed in each method, at 0 K and with no thermal expansion. HSE06's was relaxed in r²SCAN with the hybrid's change in the forces and stress added, as found in a supercell of 72 atoms.", "Its harmonic force constants come from moving each atom by ±0.02 Å, in r²SCAN in a supercell of 256 atoms. HSE06's and PBEsol's are those, plus the method's own difference from r²SCAN in 72 atoms. Each supercell has one k-point, away from Γ, and a cutoff of 420 eV. The dipoles' long-range part has VASP's Born charges in PBEsol, and the electronic permittivity in r²SCAN from our DFT code. It's multiplied by 1.02 in HSE06 and 0.92 in PBEsol, as fitted to their distant force constants.", "Its third- and fourth-order constants were fitted to the forces in small, randomly shaken supercells, in r²SCAN and in PBEsol. HSE06 has no fit of its own. It takes r²SCAN's, with the third order multiplied by 1.03, the ratio of the two methods' cubic forces in one shaken supercell.", "The conductivity is the lattice's alone, with three-phonon, four-phonon and natural isotope scattering, and is a mean over directions unless one is named. Relaxation times were summed over a mesh of 3,703 wavevectors, except in the three lowest branches, which our own script summed over 6,000 distinct ones that crowd towards Γ. There the three- and four-phonon rates are interpolated, with the three-phonon ones near Γ calculated on meshes two and four times as fine. For longer waves than were calculated, both are taken to fall as the square of the frequency. What the full solution of the Boltzmann equation adds to the relaxation times' result was taken from a mesh of 1,125 wavevectors, and the tunnelling between branches was added."], "known_error": "This method missed our pass mark against measurements at 300 K. For 11 impurities that give few free carriers, r²SCAN's added thermal resistivity is typically off by a factor of 1.6, either way, where the mark was 1.5. The worst three are off by 2.5 to 3, and the conductivity itself typically by 22%. Of 21 pairs of their samples that differ clearly, 15 are in the right order. A twelfth impurity gave no result. It's much worse for dopants that give free carriers. For five in Si, 3C-SiC and GaN, the measured added resistivity is typically four times r²SCAN's, and can be far more, probably because the carriers' own scattering is left out. So these values aren't those of a crystal with that many free carriers. The change in the force constants is cut off beyond the nearest atoms, in every method alike. Against r²SCAN's own forces for a frozen sound wave, on ten dopants, that put the bonds' part of the scattering off by about 10% in the middle of the acoustic band, and by a typical factor of 1.5 (2.7 at worst) at the lowest frequencies tested, either way. Against published calculations of 12 defects, r²SCAN's added resistivity is within 40% for nine. For three shallow dopants it's about two to four times smaller than theirs, which we haven't explained."}, "results": {"r²SCAN": {"mean_conductivity_at_300_K_without_free_carriers_W_per_m_K": {"pure": 412, "1e17 per cm³": 411, "1e18 per cm³": 403, "1e19 per cm³": 350, "1e20 per cm³": 210, "1e21 per cm³": 86.4}, "defects_per_cm3_that_lower_it_by": {"a tenth": 5.7e+18, "half": 1.1e+20}, "with_1e20_defects_per_cm3": {"fall_at_300_K_percent": 49, "added_thermal_resistivity_at_300_K_m_K_per_kW": 2.3, "conductivity_at_300_K_with_part_of_the_scattering_W_per_m_K": {"the change of mass alone": 401, "the change of the bonds alone": 202}, "other_conductivities_W_per_m_K": {"across c, at 300 K": {"pure": 438, "with_defects": 218}, "along c, at 300 K": {"pure": 360, "with_defects": 196}, "at 200 K": {"pure": 898, "with_defects": 374}, "at 400 K": {"pure": 260, "with_defects": 150}, "at 600 K": {"pure": 150, "with_defects": 99.4}, "with boundaries that limit free paths to 20 nm, at 300 K": {"pure": 32.1, "with_defects": 24.3}, "with boundaries that limit free paths to 100 nm, at 300 K": {"pure": 93.8, "with_defects": 51.8}, "with boundaries that limit free paths to 1000 nm, at 300 K": {"pure": 233, "with_defects": 102}}, "below_which_half_of_the_heat_is_carried_by_relaxation_times_at_300_K": {"frequency_THz": {"pure": 5.1}, "free_path_nm": {"pure": 700}}, "mean_scattering_rates_of_phonons_at_300_K_per_ns": {"2 THz": {"by_the_defects": 0.25, "by_their_mass_alone": 0.0023, "by_their_bonds_alone": 0.25, "in_the_pure_crystal": 1.9}, "3 THz": {"by_the_defects": 1.3, "by_their_mass_alone": 0.012, "by_their_bonds_alone": 1.4, "in_the_pure_crystal": 6.6}, "4 THz": {"by_the_defects": 5.3, "by_their_mass_alone": 0.04, "by_their_bonds_alone": 6.9, "in_the_pure_crystal": 6.6}, "6 THz": {"by_the_defects": 230, "by_their_mass_alone": 0.23, "by_their_bonds_alone": 310, "in_the_pure_crystal": 22}, "8 THz": {"by_the_defects": 110, "by_their_mass_alone": 1.3, "by_their_bonds_alone": 100, "in_the_pure_crystal": 30}, "12 THz": {"by_the_defects": 100, "by_their_mass_alone": 7.7, "by_their_bonds_alone": 110, "in_the_pure_crystal": 100}}}, "lowest_resonance": {"frequency_THz": 6.1}, "the_guest's_neighbours": [{"to": "3 C", "distance_Å": 2.18, "stretching_constant_eV_per_Å2": 6.2}, {"to": "1 C", "distance_Å": 2.21, "stretching_constant_eV_per_Å2": 5.6}], "Si's_neighbours_in_the_pure_crystal": [{"to": "4 C", "distance_Å": 1.88, "stretching_constant_eV_per_Å2": 10.2}], "principal_stiffnesses_against_moving_that_atom_alone_eV_per_Å2": {"Na": [9.4, 10.6, 10.6], "Si in the pure crystal": [25.7, 26.7, 26.7]}}, "HSE06": {"mean_conductivity_at_300_K_without_free_carriers_W_per_m_K": {"pure": 454, "1e17 per cm³": 453, "1e18 per cm³": 442, "1e19 per cm³": 378, "1e20 per cm³": 221, "1e21 per cm³": 88.5}, "defects_per_cm3_that_lower_it_by": {"a tenth": 5e+18, "half": 9.2e+19}, "with_1e20_defects_per_cm3": {"fall_at_300_K_percent": 51, "added_thermal_resistivity_at_300_K_m_K_per_kW": 2.3, "conductivity_at_300_K_with_part_of_the_scattering_W_per_m_K": {"the change of mass alone": 441, "the change of the bonds alone": 211}, "other_conductivities_W_per_m_K": {"across c, at 300 K": {"pure": 482, "with_defects": 229}, "along c, at 300 K": {"pure": 396, "with_defects": 206}, "at 200 K": {"pure": 973, "with_defects": 384}, "at 400 K": {"pure": 287, "with_defects": 159}, "at 600 K": {"pure": 165, "with_defects": 106}, "with boundaries that limit free paths to 20 nm, at 300 K": {"pure": 33.0, "with_defects": 24.9}, "with boundaries that limit free paths to 100 nm, at 300 K": {"pure": 98.2, "with_defects": 53.3}, "with boundaries that limit free paths to 1000 nm, at 300 K": {"pure": 251, "with_defects": 105}}, "below_which_half_of_the_heat_is_carried_by_relaxation_times_at_300_K": {"frequency_THz": {"pure": 5.1}, "free_path_nm": {"pure": 820}}, "mean_scattering_rates_of_phonons_at_300_K_per_ns": {"2 THz": {"by_the_defects": 0.26, "by_their_mass_alone": 0.0023, "by_their_bonds_alone": 0.26, "in_the_pure_crystal": 1.8}, "3 THz": {"by_the_defects": 1.4, "by_their_mass_alone": 0.012, "by_their_bonds_alone": 1.5, "in_the_pure_crystal": 6.0}, "4 THz": {"by_the_defects": 5.5, "by_their_mass_alone": 0.04, "by_their_bonds_alone": 7.3, "in_the_pure_crystal": 5.9}, "6 THz": {"by_the_defects": 250, "by_their_mass_alone": 0.23, "by_their_bonds_alone": 310, "in_the_pure_crystal": 20}, "8 THz": {"by_the_defects": 110, "by_their_mass_alone": 1.3, "by_their_bonds_alone": 100, "in_the_pure_crystal": 30}, "12 THz": {"by_the_defects": 110, "by_their_mass_alone": 7.4, "by_their_bonds_alone": 110, "in_the_pure_crystal": 91}}}, "lowest_resonance": {"frequency_THz": 6.1}, "the_guest's_neighbours": [{"to": "3 C"}, {"to": "1 C", "distance_Å": 2.18, "stretching_constant_eV_per_Å2": 6.1}], "Si's_neighbours_in_the_pure_crystal": [{"to": "4 C", "distance_Å": 1.88, "stretching_constant_eV_per_Å2": 10.7}], "principal_stiffnesses_against_moving_that_atom_alone_eV_per_Å2": {"Na": [9.6, 10.6, 10.6], "Si in the pure crystal": [26.3, 27.4, 27.4]}}, "PBEsol": {"mean_conductivity_at_300_K_without_free_carriers_W_per_m_K": {"pure": 415, "1e17 per cm³": 413, "1e18 per cm³": 404, "1e19 per cm³": 345, "1e20 per cm³": 202, "1e21 per cm³": 81.1}, "defects_per_cm3_that_lower_it_by": {"a tenth": 4.9e+18, "half": 9.2e+19}, "with_1e20_defects_per_cm3": {"fall_at_300_K_percent": 51, "added_thermal_resistivity_at_300_K_m_K_per_kW": 2.5, "conductivity_at_300_K_with_part_of_the_scattering_W_per_m_K": {"the change of mass alone": 404, "the change of the bonds alone": 192}, "other_conductivities_W_per_m_K": {"across c, at 300 K": {"pure": 440, "with_defects": 208}, "along c, at 300 K": {"pure": 363, "with_defects": 189}, "at 200 K": {"pure": 888, "with_defects": 348}, "at 400 K": {"pure": 262, "with_defects": 145}, "at 600 K": {"pure": 151, "with_defects": 97.2}, "with boundaries that limit free paths to 20 nm, at 300 K": {"pure": 31.6, "with_defects": 23.8}, "with boundaries that limit free paths to 100 nm, at 300 K": {"pure": 92.0, "with_defects": 50.4}, "with boundaries that limit free paths to 1000 nm, at 300 K": {"pure": 230, "with_defects": 98.3}}, "below_which_half_of_the_heat_is_carried_by_relaxation_times_at_300_K": {"frequency_THz": {"pure": 4.9}, "free_path_nm": {"pure": 850}}, "mean_scattering_rates_of_phonons_at_300_K_per_ns": {"2 THz": {"by_the_defects": 0.3, "by_their_mass_alone": 0.0027, "by_their_bonds_alone": 0.31, "in_the_pure_crystal": 2.2}, "3 THz": {"by_the_defects": 1.6, "by_their_mass_alone": 0.014, "by_their_bonds_alone": 1.8, "in_the_pure_crystal": 6.0}, "4 THz": {"by_the_defects": 7.4, "by_their_mass_alone": 0.046, "by_their_bonds_alone": 11, "in_the_pure_crystal": 5.8}, "6 THz": {"by_the_defects": 270, "by_their_mass_alone": 0.28, "by_their_bonds_alone": 210, "in_the_pure_crystal": 23}, "8 THz": {"by_the_defects": 110, "by_their_mass_alone": 1.7, "by_their_bonds_alone": 110, "in_the_pure_crystal": 35}, "12 THz": {"by_the_defects": 100, "by_their_mass_alone": 7.5, "by_their_bonds_alone": 110, "in_the_pure_crystal": 100}}}, "lowest_resonance": {"frequency_THz": 5.6}, "the_guest's_neighbours": [{"to": "3 C"}, {"to": "1 C", "distance_Å": 2.19, "stretching_constant_eV_per_Å2": 5.7}], "Si's_neighbours_in_the_pure_crystal": [{"to": "4 C", "distance_Å": 1.89, "stretching_constant_eV_per_Å2": 10.3}], "principal_stiffnesses_against_moving_that_atom_alone_eV_per_Å2": {"Na": [8.8, 9.9, 9.9], "Si in the pure crystal": [24.6, 25.6, 25.6]}}}, "structure": {"host": {"cell_in_Å": {"r²SCAN": {"a": 3.076, "c": 10.071}, "HSE06": {"a": 3.069, "c": 10.048}, "PBEsol": {"a": 3.079, "c": 10.08}}, "sites_in_r²SCAN": [["Si", "2a", 0.0, 0.0, 0.0], ["Si", "2b", 0.3333, 0.6667, 0.25], ["C", "2a", 0.0, 0.0, 0.1874], ["C", "2b", 0.3333, 0.6667, 0.4381]], "starting_structure": "a calculated one from the Alexandria database"}, "the_guest's_place_in_r²SCAN_as_fractions_of_the_cell": [0.999, 0.999, 0.999], "nearby_atoms_in_r²SCAN_in_Å_from_the_guest_with_x_along_a_and_y_in_the_plane_of_a_and_b": [["Na", 0.0, 0.0, 0.0], ["C", 1.78, 1.03, -0.72], ["C", -1.79, 1.03, -0.72], ["C", 0.0, -2.06, -0.72], ["C", 0.0, 0.0, 2.21], ["Si", 1.56, 0.9, -2.48], ["Si", -1.56, 2.65, -0.01], ["Si", 1.51, -2.67, -0.01], ["Si", 3.07, 0.03, -0.01], ["Si", 1.56, 2.65, -0.01], ["Si", -3.07, 0.03, -0.01], ["Si", -1.56, 0.9, -2.48], ["Si", -1.51, -2.67, -0.01], ["Si", 0.0, -1.8, -2.48], ["Si", 0.0, 1.76, 2.55], ["Si", 1.52, -0.87, 2.55], ["Si", -1.52, -0.87, 2.55], ["C", 0.0, 0.0, -3.12]]}, "notes": {"on all the methods": ["These values are for this defect alone, spread at random, with no clusters or precipitates. The higher concentrations may be far more than the crystal can dissolve.", "A charged defect comes with free carriers or with other defects that balance its charge, and their own scattering is left out, as is any heat that carriers conduct. For a shallow dopant, the free carriers can scatter more than the dopant does.", "The charge's pull on the ions is included only within the supercell. In 16 tests in r²SCAN, carrying it on to 11 Å by Coulomb's law typically raised the added resistivity by about 10% (from −4 to +21%), so it's probably a little low here, unless other charges screen that pull. The rates at the lowest frequencies typically rose by half, and at most nearly threefold, while some others fell. In 56 more tests it moved the lowest resonance by over 10% in about a tenth, and at most by a factor of two.", "Spin–orbit coupling is left out.", "In r²SCAN, the added resistivity at 1e20 per cm³ changes by 2.4% without the finest mesh of wavevectors, by relaxation times, and by 6.1% if the second neighbours' own force constants come from the strain alone.", "In the small supercell, one k-point leaves a force of up to 0.13 eV/Å in r²SCAN on the structure that was relaxed with several. So the defect feels its periodic images strongly there, and the other methods' differences from r²SCAN are less sure.", "The pure crystal's own force constants and scattering rates were calculated once beforehand, in 392 core-hours, which the runs below leave out.", "VASP prints its BRMIX warning once in a charged cell's first, rough run, since that starts from neutral atoms' density. That one is harmless."]}, "run_times": ["r²SCAN relaxation in VASP, 3 runs (72 to 256 atoms): 628 to 2,512 s each on 32 vCPUs (AMD EPYC, Intel Xeon).", "r²SCAN relaxation in VASP (72 atoms): 211 s on 16 vCPUs (AMD EPYC).", "r²SCAN force constants in VASP (72 atoms): 1,351 s on 16 vCPUs (AMD EPYC).", "the change in the force constants, and the supercell's stability, 4 runs: 2 to 3 s each on 4 vCPUs (AMD EPYC, Intel Xeon).", "r²SCAN force constants in VASP, 3 runs (256 atoms): 1,402 to 2,264 s each on 32 vCPUs (AMD EPYC, Intel Xeon).", "the T-matrix, and the Boltzmann equation in phono3py, 3 runs: 292 to 359 s each on 16 vCPUs (AMD EPYC, Intel Xeon).", "the scattering's phase shifts, for any resonances, 3 runs: 62 to 67 s each on 16 vCPUs (Intel Xeon).", "HSE06 relaxation in VASP (72 atoms): 266 s on 16 vCPUs (Intel Xeon).", "HSE06 force constants in VASP (72 atoms): 1,282 s on 16 vCPUs (Intel Xeon).", "PBEsol relaxation in VASP (72 atoms): 58 s on 16 vCPUs (Intel Xeon).", "PBEsol force constants in VASP (72 atoms): 252 s on 16 vCPUs (Intel Xeon)."]}